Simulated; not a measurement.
{"formula": "YSc2Pd4In", "space_group": "R-3m", "property": "relaxed structure and formation energy", "method": {"name": "r²SCAN", "program": "dft", "known_error": "On alloys and other crystals with few anions or none in our tests, it missed measured formation enthalpies by 0.05 eV per atom and volumes by 1.5% on average. Its competing phases and elements may have used any of our builds. Put on one zero, their energies agreed within 0.13 meV per atom in nine of ten, but about one magnetic run in fifty ended in another state."}, "notes": ["A learned potential took the relaxation's first steps, and DFT finished it. No distortion of lower symmetry was looked for, except any that an order of spins or orbitals brings, so the crystal may be unstable against one.", "The hull is built from a list of measured and predicted phases of these elements, in the same method. Most of those were relaxed by a learned potential and then loosely by DFT, which in a few left the potential's cell as it was.", "In our tests the cohesive energies of 22 transition metals missed by 0.4 eV per atom on average, and a compound carries its elements' errors in proportion.", "The states at the Fermi level are averaged over about 0.1 eV.", "A label such as Pd1 counts that element's sites, in the structure's order.", "Our list of phases has no other structure of this formula, so none was compared."], "structure": {"cell": {"a": 4.714, "c": 23.155}, "sites": [["Y", "3a", 0, 0, 0], ["Sc", "6c", 0, 0, 0.244], ["Pd", "6c", 0, 0, 0.1237], ["Pd", "6c", 0, 0, 0.3776], ["In", "3b", 0, 0, 0.5]], "relaxed_in": "r²SCAN", "before_relaxation": {"source": "a calculated one from the Alexandria database", "space_group": "R-3m", "cell": {"a": 4.746, "c": 23.284}, "sites": [["Y", "3a", 0, 0, 0], ["Sc", "6c", 0, 0, 0.2449], ["Pd", "6c", 0, 0, 0.1243], ["Pd", "6c", 0, 0, 0.3766], ["In", "3b", 0, 0, 0.5]]}}, "values": {"formation_energy_eV_per_atom": -0.854, "energy_above_hull_meV_per_atom": 58, "cohesive_energy_eV_per_atom": 4.73, "band_gap_eV": 0.0, "states_at_fermi_level_per_eV_per_atom": 0.52, "unenhanced_sommerfeld_coefficient_mJ_per_K2_per_mol_of_atoms": 1.23, "density_g_per_cm3": 8.04, "volume_Å3_per_atom": 18.57, "magnetic_order": "none", "dimensions_of_bonding": 3, "is_polar": false, "nearest_neighbours_Å": {"Sc–Pd": 2.79, "Pd–In": 2.83, "Y–Pd": 2.86}, "neighbours": {"Y": "8 Pd (2 at 2.86 and 6 at 2.91 Å) and 6 Sc at 3.42 Å", "Sc": "8 Pd at 2.79 to 3.09 Å, 3 In at 3.26 Å and 3 Y at 3.42 Å", "Pd1": "4 Sc (1 at 2.79 and 3 at 2.84 Å), 1 Y at 2.86 Å, 3 In at 2.90 Å and 6 Pd (3 at 3.29 and 3 at 3.37 Å)", "Pd2": "1 In at 2.83 Å, 3 Y at 2.91 Å, 4 Sc (3 at 2.91 and 1 at 3.09 Å) and 6 Pd (3 at 3.29 and 3 at 3.41 Å)", "In": "8 Pd (2 at 2.83 and 6 at 2.90 Å) and 6 Sc at 3.26 Å"}, "lowest_mixture_of_other_formulas": [{"formula": "YPdIn", "space_group": "P-62m", "share_of_atoms": 0.375, "formation_energy_eV_per_atom": -0.903, "structure_is_from": "the Materials Project"}, {"formula": "Sc3Pd5", "space_group": "Cmcm", "share_of_atoms": 0.333, "formation_energy_eV_per_atom": -0.917, "structure_is_from": "OQMD"}, {"formula": "Sc3Pd4", "space_group": "R-3", "share_of_atoms": 0.292, "formation_energy_eV_per_atom": -0.918, "structure_is_by_analogy": true}], "energy_above_that_mixture_meV_per_atom": 58}, "notes_on_the_results": {"notes": ["The formation energy is relative to hcp Y (ferromagnetic in r²SCAN, unlike the real metal; the moments lower that metal by about 40 meV per Y atom), hcp Sc (ferromagnetic in r²SCAN, unlike the real metal; the moments lower that metal by about 40 meV per Sc atom), fcc Pd (ferromagnetic in r²SCAN, unlike the real metal; the moments lower that metal by about 10 meV per Pd atom) and tetragonal In.", "No lower state came from starting with parallel or opposed spins."]}, "run_times": {"relaxation_and_ground_state": ["The learned potential PET-MAD, first guess at the structure, which DFT may not use (8 atoms): 13 s on 4 vCPUs (AMD EPYC).", "r²SCAN single point, 9 runs: from 8 s (8 atoms, 64 k-points, spin-polarised) to 30 s (16 atoms, 128 k-points, spin-polarised, light settings) on 4 vCPUs (AMD EPYC), summing to 2.6 min.", "r²SCAN single point, 2 runs (16 atoms, 128 k-points, spin-polarised, light settings): 15 to 17 s each on 16 vCPUs (AMD EPYC).", "r²SCAN relaxation (8 atoms, 256 k-points, 5 steps): 19 s on 4 vCPUs (AMD EPYC).", "r²SCAN single point with band energies (8 atoms, 338 k-points, bands at 154 k-points): 9 s on 16 vCPUs (AMD EPYC).", "Together these used 24 vCPU-minutes."]}}